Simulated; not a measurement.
{"property": "how strain changes a hop's barrier", "host": "polar orthorhombic HfO2", "formula": "HfO2", "defect": "an interstitial As", "symbol": "As_i", "method": "Plane-wave PAW DFT, in a supercell of 144 sites with one k-point away from Γ, Gaussian smearing of 0.01 eV and no symmetry, at 0 K and without vibrations, dispersion or spin–orbit coupling. The starts are the lowest form and the highest saddle of the lowest path for long-range travel that a search with elastic bands had found in r²SCAN, without strain and with an older build. r²SCAN relaxed the atoms to 0.005 eV/Å without strain, and to 0.01 at each strain of the series. The saddle, to twice those forces, came from a minimum-mode search that tested its curvature and order once but not its ends, and was mostly followed by relaxations across that mode and our own Newton steps along it. HSE06 and PBEsol each moved the atoms again, without strain. Each method has its own lattice and elastic constants, and its cutoff's middle is 570 eV in r²SCAN, 510 eV in HSE06 and 510 eV in PBEsol. Each relaxed cell was searched for lower electronic states. A strained one starts from the unstrained structure and magnetic order, so another form may come lower under strain. Dipoles come from the stress less the perfect supercell's, averaged over the defect's own symmetry. Charged formation energies have Kumagai and Oba's correction, with r²SCAN's static permittivity and its slope in the strain. Their dipoles take the band edge's own slope, in place of the program's estimated offset. A barrier is a plain difference of energies.", "known_error": "This kind missed its check against measurements. The main methods missed five measured migration volumes, all small, by 93% of their mean size on average. Only one was in a host with a gap, germanium, where r²SCAN has the right sign but over twice the size. No saddle's anisotropy was checked. A migration volume can depend on the supercell's size, mostly in oxides and Ge. In r²SCAN a larger supercell changed 13 of 77 migration volumes by over 10% and 0.5 Å³, with a median of 19% among those. Ten of them were among the 32 in oxides, and two among the five in Ge.", "definitions": "Strain and stress are positive in tension. The conventional cell's a lies along x and its b in the plane of x and y, and tensors are listed as xx, yy, zz, yz, xz and xy. The elastic dipole is minus the formation energy's slope in the strain, with the atoms' chemical potentials fixed. The relaxation volume is that energy's slope in the pressure, where 1 Å³ is 6.24 meV/GPa. It's the crystal's change of volume at a fixed number of sites. An atom's listed neighbours are only its nearest, and may leave out bonds that are over about a tenth longer. A charged defect's values depend on where its electrons go, and have the Fermi level tied to the valence band's top unless they name the conduction band. Where a strain splits either edge, dipoles and slopes take its mean. The barrier is the saddle's energy over the lowest form's, which needn't lie beside it, and leaves out the defect's formation. The migration dipole is the saddle's less the mean over the lowest form's orientations, and a positive migration volume means that pressure raises the barrier. Under biaxial strain the crystal is a film on the named plane with a free face, and under uniaxial stress a bar along the named direction with free sides, both by linear elasticity.", "notes": ["Another saddle on the path lay within 0.15 eV of this one, and could become the highest under strain.", "Another form lay within 0.15 eV of the lowest, and could fall below it under strain.", "Another path's top lay within 0.15 eV of this saddle, and could come lower under strain.", "This charge needn't be the stable one at a given Fermi level.", "Without strain, one such path runs only along one line, or any equivalent one, and the search found none as low that spreads further.", "At a biaxial strain of +2% in r²SCAN, the lowest form may have changed its form, as an atom moved 0.67 Å and its energy is 126 meV lower than the stresses account for."], "host_crystal": {"space_group": "Pca2_1", "a_b_c_Å": {"r²SCAN": [5.246, 5.03, 5.059], "HSE06": [5.245, 5.034, 5.061], "PBEsol": [5.228, 5.018, 5.042]}, "volume_per_atom_Å3": {"r²SCAN": 11.12, "HSE06": 11.14, "PBEsol": 11.02}, "bulk_modulus_GPa": {"r²SCAN": 223, "HSE06": 222, "PBEsol": 222}, "elastic_constants_in_r²SCAN_GPa": {"C11": 391, "C12": 149, "C13": 112, "C22": 419, "C23": 134, "C33": 411, "C44": 98, "C55": 94, "C66": 138}, "band_gap_eV": {"r²SCAN": 4.94, "HSE06": 6.09, "PBEsol": 4.34}, "gap_under_pressure_meV_per_GPa": {"r²SCAN": 11.1, "HSE06": 8.8, "PBEsol": 11.4}}, "lowest_form": {"charge": -1, "net_spin_μB": 0, "structure_in_r²SCAN": {"point_group_within_0.1_Å": "1", "in_words": "One As has 1 O at 1.88 Å and 3 Hf at 2.47 to 2.59 Å, and lies 0.69 Å from a site of O, which in the perfect crystal has 3 neighbours at a mean 2.10 Å. One O lies between the sites, with 1 As at 1.88 Å, 2 Hf at 2.10 to 2.20 Å and 1 Hf at 2.45 Å. The host's other largest moves are Hf by 0.88 Å, O by 0.68 Å, O by 0.42 Å and O by 0.41 Å.", "nearest_atoms_Å": ["O -0.12 0.67 -0.65", "As 0.12 -0.67 0.65", "Hf -0.91 1.68 1.01", "Hf -0.53 -1.20 -1.75", "Hf 1.97 1.52 -1.61", "Hf 2.49 -0.81 1.33", "O -1.60 0.38 -2.62", "O 0.40 -2.98 -0.68", "O 1.42 -0.22 3.11"]}, "Bader_charges_and_volumes_in_r²SCAN": "As -0.33 e and 17.7 Å³; O -1.24 e and 10.2 Å³; the perfect host's Hf +2.74 e and 9.8 Å³; the perfect host's O -1.37 e and 11.8 Å³", "elastic_dipole_eV": {"r²SCAN": [23.4, 37.6, 34.3, 3.3, 5.0, -1.7], "HSE06": [23.2, 37.3, 34.0, 3.6, 5.1, -1.9], "PBEsol": [22.3, 35.1, 32.7, 3.2, 4.8, -1.9]}, "relaxation_volume_Å3": {"r²SCAN": 22.5, "HSE06": 22.4, "PBEsol": 21.7}, "relaxation_volume_with_the_Fermi_level_at_the_conduction_band_Å3": {"r²SCAN": 20.8, "HSE06": 21.0, "PBEsol": 19.9}}, "saddle": {"charge": -1, "net_spin_μB": 0, "structure_in_r²SCAN": {"point_group_within_0.1_Å": "1", "in_words": "One As lies between the sites, with 1 O at 1.86 Å, 2 Hf at 2.39 to 2.52 Å and 1 Hf at 2.69 Å. One O lies between the sites, with 1 As at 1.86 Å and 2 Hf at 2.03 to 2.17 Å. A site of O, which in the perfect crystal has 3 neighbours at a mean 2.10 Å, is empty, with 3 Hf at 2.33 to 2.43 Å from its middle. The host's other largest moves are O by 0.92 Å, Hf by 0.53 Å, O by 0.43 Å and O by 0.42 Å.", "nearest_atoms_Å": ["O -0.09 -0.44 -0.83", "As -0.16 0.28 0.87", "Hf -0.34 1.17 -2.06", "Hf -0.58 -2.05 0.54", "Hf 2.18 1.24 0.78", "O -1.36 -0.40 -2.91", "O 1.59 0.34 2.87", "Hf -0.27 1.19 3.40", "O -1.03 -0.70 3.39"]}, "Bader_charges_and_volumes_in_r²SCAN": "As -0.33 e and 17.5 Å³; O -1.25 e and 10.5 Å³", "elastic_dipole_eV": {"r²SCAN": [17.4, 25.6, 37.2, 6.7, 2.8, 8.1], "HSE06": [17.1, 25.4, 37.1, 6.8, 2.8, 8.1], "PBEsol": [16.9, 24.1, 34.5, 6.8, 1.6, 8.2]}, "relaxation_volume_Å3": {"r²SCAN": 19.2, "HSE06": 19.1, "PBEsol": 18.4}, "relaxation_volume_with_the_Fermi_level_at_the_conduction_band_Å3": {"r²SCAN": 17.4, "HSE06": 17.7, "PBEsol": 16.6}}, "hop": {"largest_moves_between_its_ends": "O by (1.2, 0.7, 0.8) Å, As by (-1.1, -0.1, 0.7) Å and O by (0.2, 0.2, -0.8) Å", "barrier_eV": {"r²SCAN": 0.57, "HSE06": 0.64, "PBEsol": 0.56}, "migration_dipole_eV": {"r²SCAN": [-5.9, -12.0, 2.9, 6.7, 2.8, 8.1], "HSE06": [-6.1, -11.8, 3.1, 6.8, 2.8, 8.1], "PBEsol": [-5.4, -10.9, 1.8, 6.8, 1.6, 8.2]}, "migration_volume_Å3": {"r²SCAN": -3.3, "HSE06": -3.3, "PBEsol": -3.2}, "slopes_of_the_barrier": {"meV_per_%_of_biaxial_strain": {"(0 0 1)": {"r²SCAN": 197, "HSE06": 198, "PBEsol": 175}}, "meV_per_%_of_strain_under_uniaxial_stress": {"[1 0 0]": {"r²SCAN": 28, "HSE06": 32, "PBEsol": 23}}}, "classical_rates_with_an_assumed_prefactor_of_1e13_per_s": {"at_400_°C": {"log10_of_hops_per_s": {"r²SCAN": 8.7, "HSE06": 8.2, "PBEsol": 8.8}, "factor_at_1_GPa_of_pressure": {"r²SCAN": 1.4, "HSE06": 1.4, "PBEsol": 1.4}, "range_of_the_methods_in_decades": 0.6}}}, "agreement_of_the_methods": "Each of the defect's volumes and slopes has 3 methods. Of the 7 that aren't close to zero, they agree on every sign, and their range is a median 5% of the largest size.", "series_in_r²SCAN": {"hydrostatic_pressure": {"volume_change_%": [-1.5, 0.0, 1.5], "pressure_GPa": [3.49, 0.0, -3.19], "lowest_form": {"mean_distance_from_As_to_its_1_nearest_O_Å": [1.876, 1.88, 1.884]}, "saddle": {"mean_distance_from_As_to_its_1_nearest_O_Å": [1.85, 1.856, 1.862]}, "barrier_eV": [0.498, 0.569, 0.638]}, "biaxial_strain_on_(0 0 1)": {"strain_%": [-2.0, -1.0, 0.0, 1.0, 2.0], "stress_GPa": [-10.48, -5.03, 0.0, 4.53, 8.4], "volume_change_per_unit_strain": 1.4, "lowest_form": {"mean_distance_from_As_to_its_1_nearest_O_Å": [1.874, 1.875, 1.88, 1.886, 1.859]}, "saddle": {"mean_distance_from_As_to_its_1_nearest_O_Å": [1.88, 1.858, 1.856, 1.858, 1.86]}, "barrier_eV": [0.235, 0.386, 0.569, 0.785, 1.218]}, "uniaxial_stress_along_[1 0 0]": {"strain_%": [-1.0, 0.0, 1.0], "stress_GPa": [-3.38, 0.0, 3.15], "volume_change_per_unit_strain": 0.52, "lowest_form": {"mean_distance_from_As_to_its_1_nearest_O_Å": [1.88, 1.88, 1.881]}, "saddle": {"mean_distance_from_As_to_its_1_nearest_O_Å": [1.866, 1.856, 1.849]}, "barrier_eV": [0.545, 0.569, 0.6]}}, "run_times": ["r²SCAN relaxation and search for lower states of the perfect supercell, in the DFT code (144 atoms): 171 s on 16 vCPUs (AMD EPYC).", "r²SCAN relaxation and search for lower states, in the DFT code, 2 runs (145 atoms): 141 to 263 s each on 16 vCPUs (AMD EPYC, Intel Xeon).", "r²SCAN relaxations and searches for lower states under strain of the perfect supercell, in the DFT code, 3 runs (144 atoms): 252 to 462 s each on 16 vCPUs (AMD EPYC).", "r²SCAN relaxations and searches for lower states under strain, in the DFT code (145 atoms): 1,081 s on 16 vCPUs (AMD EPYC).", "r²SCAN saddle search and search for lower states, in the DFT code (145 atoms): 805 s on 16 vCPUs (AMD EPYC).", "r²SCAN saddle searches and searches for lower states under strain, in the DFT code (145 atoms): 3,189 s on 16 vCPUs (AMD EPYC).", "HSE06 relaxation and search for lower states of the perfect supercell, in the DFT code (144 atoms): 43 s on one H200.", "HSE06 relaxation and search for lower states, in the DFT code (145 atoms): 45 s on one H200.", "HSE06 saddle search and search for lower states, in the DFT code (145 atoms): 50 s on one H200.", "PBEsol relaxation and search for lower states of the perfect supercell, in the DFT code (144 atoms): 105 s on 8 vCPUs (AMD EPYC).", "PBEsol relaxation and search for lower states, in the DFT code (145 atoms): 215 s on 8 vCPUs (AMD EPYC).", "PBEsol saddle search and search for lower states, in the DFT code (145 atoms): 170 s on 8 vCPUs (AMD EPYC)."]}